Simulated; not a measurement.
{"property": "capture of carriers at a defect's level", "host": "α-Al₂O₃", "formula": "Al2O3", "space_group": "R-3c", "defect": "La on a site of Al next to an interstitial Cu", "symbol": "La_Al–Cu_i", "level": "(+1/0)", "method": "Every value is calculated by DFT, and not measured, in our plane-wave PAW DFT code. Each is under its method's name: the screened hybrid HSE06; DD-r²SCAN, which is r²SCAN with a share of 1/ε∞ = 0.322 of unscreened exact exchange; the middle-range hybrid HISS; or plain r²SCAN, whose gap is too narrow. The cell has 190 sites, on r²SCAN's lattice, with one mean-value k-point and smooth cutoffs centred on 510 eV (HSE06 and HISS) and 540 eV (DD-r²SCAN and r²SCAN). Each charge's start came from a search of many sites, shapes and spins in r²SCAN and HSE06, on an earlier build. HSE06 relaxed those starts. To find two states that a downhill path joins, one charge's structure is then given the other charge and relaxed. Each method relaxed both states at those spins, and followed each along the line through the minima, with closed shells kept unpolarised. Lower electronic states were searched for at both minima's structures, and not at the other points. The points take a looser SCF tolerance than the default, which moved a test's energy by under 0.2 meV. Where the carrier leaves its orbital on the defect, the difference of the two curves is extended as a straight line. Levels have Kumagai and Oba's correction (Phys. Rev. B 89, 195205), and count from that method's own band edges. The ions beyond the cell are added, as a second vibration that a point charge displaces, to the relaxation energies, Huang–Rhys factors, light, barriers and cross-sections. Cross-sections follow Alkauskas, Yan and Van de Walle (Phys. Rev. B 90, 075202), on each method's anharmonic curves. All take HSE06's electron–phonon coupling with the bands within 26 meV of the edge, uncorrected for the cell's charge, and a point charge's Sommerfeld factor at HSE06's harmonic mean mass. That analysis is by our own code. There is no spin–orbit coupling, dispersion term, vibrational entropy or narrowing of the gap by vibrations.", "lab_check": {"result": "This kind missed most of the marks that were set before it was compared with measurements. Only its levels passed. The figures are HSE06's, mostly for Si, Ge and GaN, and no gate oxide or silicon nitride was checked.", "levels": "Passed in HSE06 and DD-r²SCAN, and missed in the other two. 55 of 57 were found, and missed by 0.13 eV on average (10% of the gap), and by up to 0.67. DD-r²SCAN's missed by 0.13, HISS's by 0.18 and r²SCAN's by 0.28. Differences within a host missed by 0.14 eV, which is 90% of their mean size, though those over 0.2 eV had the right sign in 93% of pairs. The only three in oxides (Ga₂O₃ and ZnO) were all about 0.4 eV too shallow (34 to 71% of their depth). HSE06's gaps of GaN and AlN are 8% too narrow, and the other hybrids' 5 to 16% too wide. Oxides' gaps may be further off.", "relaxation_energies": "Missed. 20 were too large by 0.17 eV on average (53% of the measured mean), as an offset and not a factor, and the other hybrids' were larger still. In GaN about 0.07 eV of that comes from how the measured ones are defined. Changes within a host were good to 28%, and those over 0.1 eV had the right sign in 96% of pairs. Ten phonon energies were 37% too low, largely as they leave out the ions beyond the cell.", "light": "Missed. All 16 energies were too low, by 0.45 eV on average (17%; DD-r²SCAN's missed by 12% and HISS's by 11%) and by up to 1.3 in ZnO, though changes over 0.2 eV within a host all had the right sign. Ten widths in GaN were within 11% on average, but their order was unreliable.", "cross_sections": "Missed badly. 30 of 44 got a value. The 16 that release under three times their relaxation energy were off by a median factor of 10, and by up to 10⁵. The other 14 were off by a median factor of about 6,000, and by up to 10¹⁰ or more, nearly all too low, as were all 7 at attractive centres.", "barriers": "Missed. The cross-sections' own had a value for only 11, which missed by 0.02 eV on average, or as much as their size. Of the 16 classical barriers on the curves, 8 were under 0.1 eV, and the rest were 0.12 to 2.3 eV. So a high barrier or a small cross-section here doesn't show that the real capture is slow."}, "known_error": "A random sample, of 69 levels of 25 defects, was repeated in HSE06 in a cell about twice as large, at one k-point. In gaps over 2 eV the levels moved by 0.3% of the gap on average, the relaxation energies by 1.5% of their mean and the barriers by 5% of theirs. In narrower gaps those were 1.3%, 7% and 27%, the last mostly in a few cases. Cross-sections typically moved under twofold, but at worst by over 10⁵ (in Ge). By the later, fuller set of those repeats, about one in nine distances between the minima, and one in seven Huang–Rhys factors, moved by 10% or more. Searching 26 crossings in all coordinates changed their barriers by about 20% of their mean, and lowered 5 by over 0.1 eV. In a small cell, VASP's HSE06 repeated 172 sums of the two relaxation energies to 0.3% of their mean in the wider gaps, and to 0.5% in the narrower. In one more it ended in another electronic state, and was 55% higher. A barrier that rests on an extended curve is rough. Searching 61 defects again, with three times the random moves, found a lower state at 7 of their 183 stable charges (4%).", "definitions": "Q is the mass-weighted distance along the straight line from the higher charge's minimum (x = 0) to the lower's (x = 1). A charge's relaxation energy is its energy at the other's structure above its own minimum. Its phonon energy is from the cell's curvature along Q about that minimum, and its Huang–Rhys factor counts the phonons in its relaxation. A barrier on the curves is the least classical energy at which the two states meet, with the carrier at its band's edge. Tunnelling or a crossing off the line can make a real activation energy far lower, and a repulsive centre's field adds to it. Marcus's is (released − λ)²/4λ, for the mean relaxation energy λ, where the two are within twofold. A capture is inverted if it releases more than the final charge's relaxation energy. Light's energies are vertical ones, between the level and that band's edge. They're given where they lie in the gap and both charges keep the carrier on the defect, and don't show that it glows. A width is at half height, for a Gaussian. It takes one vibration along the line for all those in the cell, and so is narrower than they would give wherever soft and stiff ones both take part. A cross-section is for direct capture by many phonons alone, into one final structure, and is the coefficient over √(3kT/m), with the density-of-states mass. It leaves out capture through excited or hydrogen-like states, other vibrations, Auger capture and light, so a real one can be far larger. The carrier is taken to be in its band, though many oxides trap holes by themselves. A host's atom between the sites, with an empty site beside it, has sometimes just swung aside by about 1 Å, with its bonds whole. A small v is a vacancy.", "notes_with_values_in_HSE06_unless_they_name_another_method": ["Some of these results are doubtful; see the notes after them."], "band_gap_eV": {"HSE06": 8.11, "DD-r²SCAN": 10.15, "HISS": 9.45, "r²SCAN": 7.15}, "level_above_valence_band_eV": {"HSE06": 7.13, "DD-r²SCAN": 8.3, "HISS": 7.91, "r²SCAN": 6.18}, "distance_between_the_minima_u½Å": {"HSE06": 4.4, "DD-r²SCAN": 4.62, "HISS": 4.59, "r²SCAN": 4.26}, "longest_move_of_an_atom_Å": {"HSE06": 0.43, "DD-r²SCAN": 0.44, "HISS": 0.44, "r²SCAN": 0.41}, "part_of_each_relaxation_energy_from_ions_beyond_the_cell_eV": 0.39, "states": [{"charge": 1, "net_spin_μB": 0, "structure_in_HSE06": "One La lies 0.54 Å from a 6-fold site of Al, with 10 O at 2.12 to 3.05 Å. One Cu lies between the sites, with 6 O at 1.99 to 2.21 Å and 2 Al at 2.19 to 2.23 Å. Those two atoms are 2.82 Å apart.", "relaxation_energy_eV": {"HSE06": 1.92, "DD-r²SCAN": 2.09, "HISS": 2.1, "r²SCAN": 1.82}, "phonon_energy_meV": {"HSE06": 28, "DD-r²SCAN": 28, "HISS": 29, "r²SCAN": 28}, "Huang_Rhys_factor": {"HSE06": 58.0, "DD-r²SCAN": 63.0, "HISS": 63.0, "r²SCAN": 54.0}}, {"charge": 0, "net_spin_μB": 1, "structure_in_HSE06": "One La lies 0.53 Å from a 6-fold site of Al, with 9 O at 2.16 to 2.94 Å and 1 Cu at 2.78 Å. One Cu lies between the sites, with 6 O at 1.95 to 2.53 Å and 4 Al at 2.17 to 2.52 Å. Those two atoms are 2.78 Å apart. Of the host's other atoms, these have drawn apart: Al–O from 1.86 to 2.65 Å.", "relaxation_is_a_rough_one_from_an_extended_curve_in": "HSE06, DD-r²SCAN, HISS and r²SCAN", "relaxation_energy_eV": {"HSE06": 1.85, "DD-r²SCAN": 2.07, "HISS": 2.05, "r²SCAN": 1.7}, "phonon_energy_meV": {"HSE06": 28, "DD-r²SCAN": 29, "HISS": 29, "r²SCAN": 27}, "Huang_Rhys_factor": {"HSE06": 57.0, "DD-r²SCAN": 62.0, "HISS": 61.0, "r²SCAN": 52.0}}], "electron_capture": {"reaction": "La_Al–Cu_i(+1) + e⁻ → La_Al–Cu_i(0)", "centre": "attractive", "energy_released_eV": {"HSE06": 0.98, "DD-r²SCAN": 1.85, "HISS": 1.53, "r²SCAN": 0.97}, "barrier_rests_on_an_extended_curve_in": "HSE06, DD-r²SCAN, HISS and r²SCAN", "barrier_on_the_curves_eV": {"DD-r²SCAN": 0.01, "HISS": 0.04, "r²SCAN": 0.09}, "Marcus's_barrier_eV": {"HSE06": 0.11, "DD-r²SCAN": 0.01, "HISS": 0.04, "r²SCAN": 0.09}, "absorbed_light_that_frees_the_carrier_eV": {"HSE06": 2.91, "DD-r²SCAN": 3.94, "HISS": 3.63, "r²SCAN": 2.79}, "doubts_on_the_cross_section": "A value over 1.1e-13 cm² passes what s-wave scattering allows at 300 K, so it only shows that the capture is very fast.", "direct_multiphonon_cross_section_at_300_K_cm²": {"HSE06": 4.5e-14, "DD-r²SCAN": 2.1e-12, "HISS": 6.6e-13, "r²SCAN": 1.2e-13}, "its_range_among_the_hybrids_in_decades": 1.7, "in_HSE06": {"coupling_eV_per_u½Å": 0.11, "coupling_taken_at": "La_Al–Cu_i(0)", "Sommerfeld_factor_at_300_K": 10.0, "coefficient_at_300_K_cm³_per_s": 8.4e-07, "cross_section_cm²": {"150 K": 2e-14, "450 K": 6.6e-14}, "its_activation_energy_near_300_K_eV": 0.03}}, "hole_capture": {"reaction": "La_Al–Cu_i(0) + h⁺ → La_Al–Cu_i(+1)", "centre": "neutral", "energy_released_eV": {"HSE06": 7.13, "DD-r²SCAN": 8.3, "HISS": 7.91, "r²SCAN": 6.18}, "barrier_on_the_curves_eV": {"HSE06": "over 2.5", "DD-r²SCAN": "over 2.5", "HISS": "over 2.5", "r²SCAN": "over 2.5"}, "Marcus's_barrier_eV": {"HSE06": "over 2.5", "DD-r²SCAN": "over 2.5", "HISS": "over 2.5", "r²SCAN": "over 2.5"}, "emitted_light_eV": {"HSE06": 5.21, "DD-r²SCAN": 6.21, "HISS": 5.81, "r²SCAN": 4.36}, "its_width_at_0_K_eV": {"HSE06": 0.65, "DD-r²SCAN": 0.66, "HISS": 0.66, "r²SCAN": 0.64}, "doubts_on_the_cross_section": "In HSE06 the capture releases over three times its relaxation energy, where one vibration gives far too little, and other routes usually take over.", "direct_multiphonon_cross_section_at_300_K_cm²": {"HSE06": "under 1e-24", "DD-r²SCAN": "under 1e-24", "HISS": "under 1e-24", "r²SCAN": "under 1e-24"}, "in_HSE06": {"coupling_eV_per_u½Å": 0.017, "coupling_taken_at": "La_Al–Cu_i(0)", "Sommerfeld_factor_at_300_K": 1.0}}, "agreement_between_methods": {"the_level_lies": {"in the gap's upper half": "HSE06, DD-r²SCAN, HISS and r²SCAN"}, "the_lower_barrier_on_the_curves_is": {"the electron's": "HSE06, DD-r²SCAN, HISS and r²SCAN"}, "the_electron's_capture_is": {"not inverted": "HSE06, DD-r²SCAN, HISS and r²SCAN"}, "the_hole's_capture_is": {"inverted": "HSE06, DD-r²SCAN, HISS and r²SCAN"}, "range_of_λ_among_the_hybrids_as_percent_of_its_mean": 9}, "atoms_in_HSE06": {"orbital_that_takes_the_carrier": "By Löwdin's projections at x = 0.5 and one k-point, which can make like atoms differ, it has 20% on La1 (mostly d), 18% on Al2 (mostly p), 16% on Cu1 (mostly s), 11% on O1 (mostly p) and 6% on O3 (mostly p), and 4% on the half of the atoms that is furthest from the defect.", "bonds_and_near_distances_that_change_most_Å_from_+1_to_0": ["Al2–O1 2.120 → 2.652", "O3–Cu1 2.007 → 2.384", "O7–Cu1 2.156 → 2.532", "O8–Cu1 2.208 → 2.398", "La1–O1 3.245 → 3.418", "Al3–O1 2.083 → 1.915"], "columns": "atom | place at x = 0, in Å from the defect's middle | move to x = 1, in Å | moments at x = 0 and 1, in μB | Bader charges likewise", "nearest_atoms": ["La1 | 1.20 -0.62 0.40 | -0.08 0.03 -0.02 | 0.00 0.12 | 2.08 2.03", "Cu1 | -1.20 0.62 -0.40 | -0.21 -0.30 0.12 | 0.00 0.24 | 0.56 0.05", "O1 | -2.02 -0.78 0.76 | -0.21 -0.37 -0.03 | 0.00 0.13 | -1.65 -1.64", "O2 | -0.39 -0.72 -1.62 | 0.00 0.01 -0.02 | 0.00 0.02 | -1.61 -1.61", "O3 | 0.25 1.29 0.81 | 0.15 0.13 0.00 | 0.00 0.08 | -1.61 -1.65", "O4 | -2.91 0.70 -1.53 | 0.02 0.01 -0.02 | 0.00 0.00 | -1.67 -1.67", "O5 | 3.30 -0.69 0.72 | -0.04 0.01 0.00 | 0.00 0.01 | -1.62 -1.64", "O6 | 0.00 -2.36 0.72 | -0.03 -0.01 0.02 | 0.00 0.00 | -1.63 -1.64", "O7 | -0.47 2.31 -1.52 | -0.01 0.00 0.01 | 0.00 0.01 | -1.69 -1.72", "Al1 | -1.22 0.77 -2.58 | 0.04 0.03 0.08 | 0.00 0.01 | 2.57 2.58", "O8 | -2.17 2.23 0.76 | 0.01 0.11 0.00 | 0.00 0.05 | -1.70 -1.72", "Al2 | -1.28 0.91 1.81 | 0.11 0.15 -0.06 | 0.00 0.17 | 2.57 2.47", "Al3 | -1.29 -2.10 -0.68 | -0.07 -0.08 0.05 | 0.00 0.01 | 2.58 2.58"]}, "curves_in_HSE06": {"columns": "x | Q in u½Å | the cell's energy in eV above its own minimum, of La_Al–Cu_i(+1) | of La_Al–Cu_i(0). Brackets mark a point that the curve leaves out, as one charge's electrons are changing their state there or before it, and a dash one that wasn't obtained.", "points": ["-0.98 | -4.30 | 2.649 | (3.711)", "-0.76 | -3.35 | 1.443 | (2.512)", "-0.53 | -2.34 | 0.638 | (1.708)", "-0.29 | -1.27 | 0.170 | (1.224)", "0.00 | 0.00 | 0.000 | (0.961)", "0.25 | 1.10 | 0.108 | (0.742)", "0.50 | 2.20 | 0.408 | 0.391", "0.75 | 3.30 | 0.884 | 0.106", "1.00 | 4.40 | 1.529 | 0.000", "1.29 | 5.68 | 2.496 | 0.156", "1.57 | 6.90 | 3.636 | 0.607", "1.86 | 8.18 | 5.062 | 1.404", "2.16 | 9.52 | 6.827 | 2.602"]}, "host_crystal": {"primitive_cell_Å": ["-4.7596 0.0000 0.0000", "2.3798 -4.1219 0.0000", "-2.3798 1.3740 4.3321"], "supercell_matrix": [[-2, -3, -1], [0, 2, -1], [3, 0, -1]], "nearest_image_Å": 12.7, "means_over_directions_in_r²SCAN": {"optical_permittivity": 3.1, "static_permittivity": 10.1, "mean_longitudinal_optical_phonon_meV": 108}, "masses_of_one_band_and_valley_in_HSE06": {"electron": {"density_of_states": 0.38, "harmonic_mean": 0.38}, "hole": {"density_of_states": 2.1, "harmonic_mean": 0.9}}}, "notes_on_the_results": {"notes_with_values_in_HSE06_unless_they_name_another_method": ["This La_Al–Cu_i(+1) lies 0.19 eV above the lowest that was found at that charge, which is no longer the defect as it's named. The level between the two charges' lowest states is at 7.32 eV from the valence band's edge.", "La_Al–Cu_i(0) is never the lowest charge (a negative U), by at least 0.20 eV: +1 and -1 are equal at 6.93 eV from the valence band's edge."]}, "run_times": ["HSE06 relaxation and search for lower electronic states in our DFT code, 4 runs (191 atoms): 19 to 52 s each on one H100.", "HSE06 in our DFT code: both charges' relaxations, the points of both curves, and the searches for lower electronic states (191 atoms): 184 s on one H100.", "HSE06 relaxation of the perfect supercell, and band edges in the primitive cell, in our DFT code (190 atoms): 22 s on one H200.", "HSE06 electron–phonon couplings with the band edges in our DFT code (191 atoms): 78 s on one H100.", "DD-r²SCAN in our DFT code: both charges' relaxations, the points of both curves, and the searches for lower electronic states (191 atoms): 205 s on one H100.", "DD-r²SCAN relaxation of the perfect supercell, and band edges in the primitive cell, in our DFT code (190 atoms): 14 s on one H200.", "HISS in our DFT code: both charges' relaxations, the points of both curves, and the searches for lower electronic states (191 atoms): 223 s on one H100.", "HISS relaxation of the perfect supercell, and band edges in the primitive cell, in our DFT code (190 atoms): 28 s on one H200.", "r²SCAN in our DFT code: both charges' relaxations, the points of both curves, and the searches for lower electronic states (191 atoms): 655 s on 32 vCPUs (Intel Xeon 6975P-C).", "r²SCAN relaxation of the perfect supercell, and band edges in the primitive cell, in our DFT code (190 atoms): 12 s on 32 vCPUs (AMD EPYC)."]}